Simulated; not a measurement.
{"formula": "Hf3B3C", "space_group": "Cmcm", "property": "relaxed structure and formation energy", "method": {"name": "r²SCAN", "program": "dft", "known_error": "On alloys and other crystals with few anions or none in our tests, it missed measured formation enthalpies by 0.05 eV per atom and volumes by 1.5% on average. Its competing phases and elements may have used any of our builds. Put on one zero, their energies agreed within 0.13 meV per atom in nine of ten, but about one magnetic run in fifty ended in another state."}, "notes": ["A learned potential took the relaxation's first steps, and DFT finished it. No distortion of lower symmetry was looked for, except any that an order of spins or orbitals brings, so the crystal may be unstable against one.", "The values with spin–orbit coupling rest on a further run, with no atom moved. All the others leave it out.", "The hull is built from a list of measured and predicted phases of these elements, in the same method. Most of those were relaxed by a learned potential and then loosely by DFT, which in a few left the potential's cell as it was.", "In our tests the cohesive energies of 22 transition metals missed by 0.4 eV per atom on average, and a compound carries its elements' errors in proportion.", "The states at the Fermi level are averaged over about 0.1 eV.", "A label such as Hf1 counts that element's sites, in the structure's order.", "Our list of phases has no other structure of this formula, so none was compared."], "structure": {"cell": {"a": 3.414, "b": 29.718, "c": 3.191}, "sites": [["Hf", "4c", 0, 0.046, 0.25], ["Hf", "4c", 0, 0.7131, 0.25], ["Hf", "4c", 0, 0.8632, 0.25], ["B", "4c", 0, 0.4233, 0.25], ["B", "4c", 0, 0.4846, 0.25], ["B", "4c", 0, 0.6082, 0.25], ["C", "4c", 0, 0.7887, 0.25]], "relaxed_in": "r²SCAN", "before_relaxation": {"source": "a calculated one from the Open Quantum Materials Database", "space_group": "Cmcm", "cell": {"a": 3.417, "b": 29.853, "c": 3.198}, "sites": [["Hf", "4c", 0, 0.046, 0.25], ["Hf", "4c", 0, 0.7131, 0.25], ["Hf", "4c", 0, 0.8631, 0.25], ["B", "4c", 0, 0.4234, 0.25], ["B", "4c", 0, 0.4846, 0.25], ["B", "4c", 0, 0.6077, 0.25], ["C", "4c", 0, 0.7886, 0.25]]}}, "values": {"formation_energy_eV_per_atom": -0.982, "energy_above_hull_meV_per_atom": 38, "cohesive_energy_eV_per_atom": 7.45, "band_gap_eV": 0.0, "states_at_fermi_level_per_eV_per_atom": 0.25, "unenhanced_sommerfeld_coefficient_mJ_per_K2_per_mol_of_atoms": 0.58, "density_g_per_cm3": 11.9, "volume_Å3_per_atom": 11.56, "magnetic_order": "none", "formation_energy_with_spin_orbit_eV_per_atom": -0.983, "band_gap_with_spin_orbit_eV": 0.0, "states_at_fermi_level_with_spin_orbit_per_eV_per_atom": 0.25, "dimensions_of_bonding": 3, "is_polar": false, "nearest_neighbours_Å": {"B–B": 1.82, "Hf–C": 2.21, "Hf–B": 2.47}, "neighbours": {"Hf1": "12 B (2 at 2.50, 8 at 2.51 and 2 at 2.52 Å) and 8 Hf at 3.14 to 3.41 Å", "Hf2": "5 C (1 at 2.25 and 4 at 2.34 Å), 1 B at 3.12 Å and 12 Hf at 3.19 to 3.41 Å", "Hf3": "1 C at 2.21 Å, 6 B (2 at 2.47 and 4 at 2.49 Å) and 10 Hf at 3.14 to 3.41 Å", "B1 and B2": "3 B at 1.82 to 1.85 Å and 6 Hf at 2.47 to 2.51 Å", "B3": "2 B at 1.85 Å (119° apart) and 6 Hf (4 at 2.49 and 2 at 2.52 Å)", "C": "6 Hf (1 at 2.21, 1 at 2.25 and 4 at 2.34 Å)"}, "lowest_mixture_of_other_formulas": [{"formula": "HfB2", "space_group": "P6/mmm", "share_of_atoms": 0.643, "formation_energy_eV_per_atom": -1.07, "structure_is_from": "the Materials Project"}, {"formula": "Hf3C2", "space_group": "Fddd", "share_of_atoms": 0.357, "formation_energy_eV_per_atom": -0.929, "structure_is_from": "Alexandria"}], "energy_above_that_mixture_meV_per_atom": 38}, "notes_on_the_results": {"notes": ["Through its 5 C, Hf2 shares edges with 8 Hf, and corners with 9 Hf (Hf–C–Hf 91 to 180°). Through its 1 C, Hf3 shares corners with 5 Hf (Hf–C–Hf 91 to 180°). That count leaves out B.", "The formation energy is relative to hcp Hf, α-rhombohedral B and graphite.", "The relaxed crystal is itself among the listed phases, one from OQMD.", "No lower state came from starting with parallel spins."]}, "run_times": {"relaxation_and_ground_state": ["The learned potential PET-MAD, first guess at the structure, which DFT may not use (14 atoms): 9 s on 4 vCPUs (Intel Xeon).", "r²SCAN single point, 4 runs (14 atoms): from 13 s (200 k-points, light settings) to 23 s (200 k-points, spin-polarised, light settings) on 4 vCPUs (AMD EPYC), summing to 72 s.", "r²SCAN single point (14 atoms, 576 k-points): 10 s on 16 vCPUs (AMD EPYC).", "r²SCAN relaxation, 2 runs (14 atoms): 11 s (240 k-points, 5 steps) and 17 s (576 k-points, 4 steps) on 16 vCPUs (AMD EPYC).", "r²SCAN single point with band energies (14 atoms, 288 k-points, bands at 257 k-points): 20 s on 16 vCPUs (AMD EPYC).", "r²SCAN single point with density of states (14 atoms, 108 k-points, 864-point k-mesh for the density of states): 11 s on 16 vCPUs (AMD EPYC).", "r²SCAN+SOC single point with density of states (14 atoms, 108 k-points, 864-point k-mesh for the density of states): 36 s on 16 vCPUs (AMD EPYC).", "Together these used 33 vCPU-minutes."]}}